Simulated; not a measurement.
{"material": "Hf0.5Zr0.5O2, stress-free", "wanted": "its permittivity, stiffness and piezoelectric constants", "series": ["Fluorite oxides, in a cell of 32 formula units, stress-free: the host changes"], "method": "Plane-wave PAW DFT in our DFT code, at 0 K, in a neutral periodic cell of 32 formula units, Hf16Zr16O64, with a smooth cutoff centred at 570 eV (510 in HSE06). Structures were searched with the learned potential PET-MAD, and relaxed on the forces of r²SCAN+rVV10. The cations are in one fixed quasi-random arrangement. The cell's edges are relaxed and its angles held, but for the monoclinic one. Values in r²SCAN, PBEsol, LDA and HSE06 are each relaxed again in that functional, on its own lattice. Gaps are between the last filled and the first empty level on four k-points that include Γ, after a search for lower electronic states. Optical permittivities and Born charges are by perturbation theory, on k-points that our DFT code refines. The ions' harmonic response, the stiffness and the Berry phases are by finite differences on the k-point (¼, ¼, ¼), and in HSE06 on those four points.", "definitions": "Permittivities are relative and at fixed strain, stiffnesses are at fixed field, and piezoelectric constants are the proper ones. All are those of one domain, with no part from moving walls, hopping defects or a change of phase. Axes 1, 2 and 3 are x, y and z, which lie along or near each cell's a, b and c. In the polar phase a is the long axis, and c points along the polarisation as counted from the fluorite structure. The tetragonal phase has a cell like the fluorite's, and its fourfold axis is that of its largest shift, which is usually a. d33f is along c, with the plane across it clamped. A mean is a third of the trace. The effective polar frequency is that at which one vibration with all the Born charges' strength would give the ions' part of the permittivity. The shifts are means along axis 3, for a field or a strain along it, and linearity is tested only there. Coordinations are Hoppe's effective ones.", "known_errors": ["Mean errors of r²SCAN+rVV10 against measurements at room temperature, with marks that were set beforehand: monoclinic and polar fluorites' static permittivity, 17% on 4 values (mark 25%); bulk yttria-stabilised zirconia's static permittivity, 21% on 4 values (mark 20%) and 44% on 1 change with doping, which misses; doped tetragonal and cubic films' static permittivity, 41% on 6 values (mark 25%), which misses; yttria-stabilised zirconia's optical permittivity, 9% on 1 value (mark 10%).", "For HfO2 and its alloys alone, the sizes were off by these amounts: static permittivity −31 to +145% (8 values).", "For ZrO2 and its alloys alone, the sizes were off by these amounts: static permittivity −11 to +27% (6 values); optical permittivity +9% (1 value).", "Laboratories differ by up to about half on these permittivities. Stiffnesses, piezoelectric constants, strained films and uncompensated vacancies weren't checked against measurements.", "Against denser k-meshes, in one or two doped cells, the semilocal permittivities, stiffnesses and e33 moved by 0.2% at most, and the shears' e by under 2%, but the one k-point splits tetragonal HfO2's two equal principal values by up to 6%.", "In 16 polar cells VASP, along our DFT code's patterns of shifts, differed on average by 2.9% in the ions' part of ε33, 3.7% in e33 and 0.6% in C33.", "In 3 doped hafnias, the standard deviation between two or three quasi-random arrangements was 0 to 2% in the monoclinic phase's mean static permittivity, 1 to 5% in the polar one's, 18 to 39% in the tetragonal one's and 7 to 43% in e33.", "In 5 doped zirconias, the standard deviation between two or three quasi-random arrangements was 0 to 1% in the monoclinic phase's mean static permittivity, 1 to 10% in the polar one's, 2 to 7% in the tetragonal one's and 3 to 32% in e33."], "doubts": ["Some of these results are doubtful; see the notes after them."], "phases": {"polar orthorhombic (Pca2₁)": {"mean_static_permittivity": {"r²SCAN+rVV10": 22.9, "r²SCAN": 23.6, "PBEsol": 24.2, "LDA": 22.7, "HSE06": 22.7}, "static_permittivity_11_22_33": {"r²SCAN+rVV10": [20.0, 24.8, 23.8], "r²SCAN": [20.5, 25.8, 24.6], "PBEsol": [21.3, 26.8, 24.6], "LDA": [20.1, 25.1, 23.0], "HSE06": [19.7, 24.6, 23.7]}, "mean_optical_permittivity": {"r²SCAN+rVV10": 4.9, "r²SCAN": 4.88, "PBEsol": 5.33, "LDA": 5.33, "HSE06": 4.56}, "e33_C_per_m2": {"r²SCAN+rVV10": -1.52, "r²SCAN": -1.37, "PBEsol": -1.44, "LDA": -1.61, "HSE06": -1.35}, "e31_C_per_m2": {"r²SCAN+rVV10": -1.6, "r²SCAN": -1.87, "PBEsol": -1.54, "LDA": -1.24, "HSE06": -1.92}, "e32_C_per_m2": {"r²SCAN+rVV10": -1.65, "r²SCAN": -1.66, "PBEsol": -1.58, "LDA": -1.52, "HSE06": -1.59}, "e15_C_per_m2": {"r²SCAN+rVV10": -0.24, "r²SCAN": -0.3, "PBEsol": -0.24, "LDA": -0.17, "HSE06": -0.31}, "e24_C_per_m2": {"r²SCAN+rVV10": 0.68, "r²SCAN": 0.68, "PBEsol": 0.73, "LDA": 0.74, "HSE06": 0.59}, "d33_pm_per_V": {"r²SCAN+rVV10": -2.4, "r²SCAN": -1.7, "PBEsol": -2.3, "LDA": -3.0, "HSE06": -1.7}, "d31_pm_per_V": {"r²SCAN+rVV10": -2.4, "r²SCAN": -3.6, "PBEsol": -2.4, "LDA": -1.1, "HSE06": -4.0}, "d32_pm_per_V": {"r²SCAN+rVV10": -2.4, "r²SCAN": -2.3, "PBEsol": -2.4, "LDA": -2.3, "HSE06": -1.9}, "d15_pm_per_V": {"r²SCAN+rVV10": -2.5, "r²SCAN": -3.3, "PBEsol": -2.7, "LDA": -1.8, "HSE06": -3.5}, "d24_pm_per_V": {"r²SCAN+rVV10": 7.3, "r²SCAN": 7.4, "PBEsol": 8.4, "LDA": 8.1, "HSE06": 6.2}, "d33f_pm_per_V": {"r²SCAN+rVV10": -3.88, "r²SCAN": -3.48, "PBEsol": -3.82, "LDA": -4.16, "HSE06": -3.32}, "C11_C22_C33_GPa": {"r²SCAN+rVV10": [396, 404, 391], "r²SCAN": [373, 403, 395], "PBEsol": [382, 388, 377], "LDA": [419, 407, 388], "HSE06": [370, 415, 407]}, "C23_C13_C12_GPa": {"r²SCAN+rVV10": [131, 116, 154], "r²SCAN": [130, 108, 143], "PBEsol": [129, 116, 151], "LDA": [137, 133, 171], "HSE06": [133, 105, 141]}, "C44_C55_C66_GPa": {"r²SCAN+rVV10": [93, 95, 135], "r²SCAN": [92, 89, 130], "PBEsol": [87, 89, 128], "LDA": [92, 98, 138], "HSE06": [95, 88, 130]}, "Hill_bulk_and_shear_moduli_GPa": {"r²SCAN+rVV10": [221, 116], "r²SCAN": [214, 113], "PBEsol": [215, 109], "LDA": [232, 116], "HSE06": [216, 115]}, "gap_eV": {"r²SCAN+rVV10": 4.58, "r²SCAN": 4.58, "PBEsol": 4.03, "LDA": 4.05, "HSE06": 5.74}, "lattice_constants_A": {"r²SCAN+rVV10": [5.25, 5.04, 5.063], "r²SCAN": [5.267, 5.051, 5.078], "PBEsol": [5.242, 5.034, 5.056], "LDA": [5.198, 4.997, 5.014], "HSE06": [5.256, 5.046, 5.072]}, "what_explains_them_in_r²SCAN+rVV10": {"volume_per_cation_site_A3": 33.49, "density_g_per_cm3": 8.272, "by_element": {"Hf": {"coordination": 6.8, "bond_A": 2.133, "bader_charge_e": 2.73, "mean_born_charge_e": 5.25, "shift_against_O_pm_per_MV_per_cm": 0.73, "shift_against_O_pm_per_percent_of_strain": -1.07}, "Zr": {"coordination": 6.8, "bond_A": 2.145, "bader_charge_e": 2.69, "mean_born_charge_e": 5.33, "shift_against_O_pm_per_MV_per_cm": 0.79, "shift_against_O_pm_per_percent_of_strain": -1.14}, "O": {"coordination": 3.4, "bond_A": 2.138, "bader_charge_e": -1.36, "mean_born_charge_e": -2.65}}, "anions'_mean_polar_shift_A": 0.288, "effective_polar_frequency_per_cm": 310, "ions'_part_of_the_permittivity_33": {"linear": 19.0, "between fields of ±1 MV/cm": 18.9}, "with_the_ions_clamped": {"e33_C_per_m2": 0.64, "C33_GPa": 438}, "ions'_part_of_e33_C_per_m2": {"linear": -2.16, "between strains of ±0.5%": -2.16}}}, "tetragonal (P4₂/nmc)": {"mean_static_permittivity": {"r²SCAN+rVV10": 60.2, "r²SCAN": 77.3, "PBEsol": 63.4, "LDA": 46.2, "HSE06": 62.9}, "static_permittivity's_principal_values": {"r²SCAN+rVV10": [17.6, 81.0, 81.8], "r²SCAN": [17.5, 106.6, 107.8], "PBEsol": [18.8, 84.8, 86.6], "LDA": [19.2, 59.3, 60.1], "HSE06": [17.8, 85.1, 85.8]}, "mean_optical_permittivity": {"r²SCAN+rVV10": 4.94, "r²SCAN": 4.91, "PBEsol": 5.39, "LDA": 5.41, "HSE06": 4.6}, "Hill_bulk_and_shear_moduli_GPa": {"r²SCAN+rVV10": [202, 76]}, "gap_eV": {"r²SCAN+rVV10": 4.83, "r²SCAN": 4.84, "PBEsol": 4.23, "LDA": 4.15, "HSE06": 5.97}, "lattice_constants_A": {"r²SCAN+rVV10": [5.19, 5.064, 5.064], "r²SCAN": [5.213, 5.075, 5.075], "PBEsol": [5.173, 5.057, 5.057], "LDA": [5.107, 5.017, 5.017], "HSE06": [5.194, 5.066, 5.066]}, "share_of_Hf_and_Zr_with_eight_bonds_of_those_that_vacancies_allow": {"r²SCAN+rVV10": 1.0, "r²SCAN": 1.0, "PBEsol": 1.0, "LDA": 1.0, "HSE06": 1.0}, "what_explains_them_in_r²SCAN+rVV10": {"volume_per_cation_site_A3": 33.27, "density_g_per_cm3": 8.328, "by_element": {"Hf": {"coordination": 6.6, "bond_A": 2.141, "bader_charge_e": 2.74, "mean_born_charge_e": 5.32, "shift_against_O_pm_per_MV_per_cm": 3.15}, "Zr": {"coordination": 6.7, "bond_A": 2.154, "bader_charge_e": 2.7, "mean_born_charge_e": 5.4, "shift_against_O_pm_per_MV_per_cm": 2.89}, "O": {"coordination": 3.3, "bond_A": 2.147, "bader_charge_e": -1.36, "mean_born_charge_e": -2.68}}, "anions'_mean_tetragonal_shift_along_a_b_c_A": [0.26, 0.0, 0.0], "effective_polar_frequency_per_cm": 178, "ions'_part_of_the_permittivity_33": {"linear": 76.3, "between fields of ±1 MV/cm": 75.4}}}, "monoclinic (P2₁/c)": {"mean_static_permittivity": {"r²SCAN+rVV10": 18.5, "r²SCAN": 18.8, "PBEsol": 19.4, "LDA": 18.5, "HSE06": 18.1}, "static_permittivity's_principal_values": {"r²SCAN+rVV10": [15.1, 19.3, 21.1], "r²SCAN": [15.5, 19.6, 21.4], "PBEsol": [15.9, 20.1, 22.2], "LDA": [15.0, 19.2, 21.2], "HSE06": [15.2, 18.6, 20.4]}, "mean_optical_permittivity": {"r²SCAN+rVV10": 4.74, "r²SCAN": 4.7, "PBEsol": 5.13, "LDA": 5.14, "HSE06": 4.39}, "Hill_bulk_and_shear_moduli_GPa": {"r²SCAN+rVV10": [180, 99]}, "gap_eV": {"r²SCAN+rVV10": 4.3, "r²SCAN": 4.29, "PBEsol": 3.72, "LDA": 3.72, "HSE06": 5.43}, "lattice_constants_A": {"r²SCAN+rVV10": [5.275, 5.109, 5.208], "r²SCAN": [5.312, 5.133, 5.203], "PBEsol": [5.283, 5.112, 5.194], "LDA": [5.228, 5.066, 5.161], "HSE06": [5.313, 5.138, 5.186]}, "what_explains_them_in_r²SCAN+rVV10": {"angles_deg": [90.0, 90.0, 99.2], "volume_per_cation_site_A3": 34.63, "density_g_per_cm3": 8.0, "by_element": {"Hf": {"coordination": 6.7, "bond_A": 2.129, "bader_charge_e": 2.72, "mean_born_charge_e": 5.18, "shift_against_O_pm_per_MV_per_cm": 0.51}, "Zr": {"coordination": 6.7, "bond_A": 2.14, "bader_charge_e": 2.68, "mean_born_charge_e": 5.26, "shift_against_O_pm_per_MV_per_cm": 0.53}, "O": {"coordination": 3.4, "bond_A": 2.135, "bader_charge_e": -1.35, "mean_born_charge_e": -2.61}}, "effective_polar_frequency_per_cm": 348, "ions'_part_of_the_permittivity_33": {"linear": 14.4, "between fields of ±1 MV/cm": 14.5}}}}, "r²SCAN+rVV10_structure_of_the_polar_phase": {"cell_A": [[10.501, 0.0, 0.0], [0.0, 10.08, 0.0], [0.0, 0.0, 10.126]], "fractional_positions": {"Hf": "0.9841 0.9911 0.9999; 0.9840 0.9906 0.5002; 0.0166 0.7594 0.2506; 0.9839 0.4910 0.4994; 0.0159 0.2589 0.7496; 0.7338 0.7582 0.5000; 0.7340 0.2589 0.5003; 0.5161 0.7584 0.7496; 0.5158 0.7585 0.2498; 0.4836 0.4912 0.9997; 0.4838 0.4914 0.4999; 0.5160 0.2595 0.7499; 0.2662 0.9904 0.2499; 0.2341 0.7593 0.0004; 0.2341 0.7588 0.4998; 0.2339 0.2583 0.9994", "Zr": "0.0157 0.7585 0.7497; 0.9854 0.4915 0.0005; 0.0161 0.2575 0.2499; 0.7658 0.9922 0.7498; 0.7661 0.9909 0.2510; 0.7341 0.7583 0.0004; 0.7654 0.4914 0.7497; 0.7656 0.4919 0.2508; 0.7348 0.2589 0.0003; 0.4841 0.9914 0.0001; 0.4846 0.9908 0.5006; 0.5151 0.2588 0.2503; 0.2655 0.9915 0.7505; 0.2660 0.4919 0.7500; 0.2657 0.4924 0.2499; 0.2339 0.2580 0.5002", "O": "0.8670 0.8565 0.8751; 0.8832 0.8551 0.6237; 0.8676 0.8537 0.3753; 0.8850 0.8552 0.1252; 0.9346 0.5893 0.8184; 0.8172 0.5894 0.5671; 0.9356 0.5895 0.3184; 0.8162 0.5890 0.0679; 0.8674 0.3549 0.8737; 0.8836 0.3543 0.6239; 0.8663 0.3552 0.3755; 0.8837 0.3554 0.1247; 0.9348 0.0901 0.8193; 0.8163 0.0892 0.5668; 0.9354 0.0879 0.3197; 0.8168 0.0887 0.0686; 0.6158 0.8940 0.8742; 0.6336 0.8927 0.6248; 0.6167 0.8930 0.3751; 0.6330 0.8937 0.1254; 0.6841 0.6613 0.8179; 0.5672 0.6591 0.5694; 0.6843 0.6616 0.3191; 0.5656 0.6595 0.0701; 0.6157 0.3949 0.8749; 0.6330 0.3939 0.6245; 0.6166 0.3946 0.3760; 0.6327 0.3953 0.1245; 0.6835 0.1616 0.8176; 0.5664 0.1606 0.5694; 0.6849 0.1608 0.3199; 0.5667 0.1602 0.0689; 0.3667 0.8539 0.8746; 0.3833 0.8532 0.6245; 0.3664 0.8543 0.3741; 0.3825 0.8543 0.1251; 0.4353 0.5893 0.8188; 0.3168 0.5894 0.5672; 0.4355 0.5896 0.3191; 0.3165 0.5899 0.0671; 0.3671 0.3546 0.8746; 0.3844 0.3553 0.6245; 0.3668 0.3561 0.3747; 0.3834 0.3553 0.1234; 0.4343 0.0898 0.8176; 0.3160 0.0883 0.5679; 0.4342 0.0880 0.3175; 0.3154 0.0895 0.0690; 0.1167 0.8947 0.8759; 0.1333 0.8941 0.6240; 0.1171 0.8952 0.3750; 0.1335 0.8951 0.1252; 0.1846 0.6608 0.8205; 0.0677 0.6593 0.5679; 0.1847 0.6622 0.3186; 0.0670 0.6611 0.0703; 0.1167 0.3934 0.8744; 0.1322 0.3944 0.6245; 0.1161 0.3949 0.3747; 0.1347 0.3933 0.1240; 0.1843 0.1616 0.8183; 0.0657 0.1591 0.5699; 0.1849 0.1598 0.3180; 0.0665 0.1600 0.0670"}}, "notes_on_the_results": {"doubts": ["The methods disagree widely on the tetragonal phase's mean static permittivity: from 46.2 to 77.3."]}, "run_times": ["one phase's search with PET-MAD, and its r²SCAN+rVV10 relaxations in our DFT code, 3 runs (96 atoms): 60 to 85 s each on 4 vCPUs (AMD EPYC).", "r²SCAN+rVV10 relaxations and responses to fields and strains, for 3 phases, in our DFT code (96 atoms): 4,909 s on 8 vCPUs (AMD EPYC).", "the phases relaxed again in r²SCAN, in our DFT code, with steps from PET-MAD (96 atoms): 193 s on 4 vCPUs (AMD EPYC).", "r²SCAN relaxations and responses to fields and strains, for 3 phases, in our DFT code (96 atoms): 3,120 s on 8 vCPUs (AMD EPYC).", "the phases relaxed again in PBEsol, in our DFT code, with steps from PET-MAD (96 atoms): 141 s on 4 vCPUs (AMD EPYC).", "PBEsol relaxations and responses to fields and strains, for 3 phases, in our DFT code (96 atoms): 1,888 s on 8 vCPUs (AMD EPYC).", "the phases relaxed again in LDA, in our DFT code, with steps from PET-MAD (96 atoms): 159 s on 4 vCPUs (AMD EPYC).", "LDA relaxations and responses to fields and strains, for 3 phases, in our DFT code (96 atoms): 1,481 s on 8 vCPUs (AMD EPYC).", "HSE06 relaxations and responses to fields and strains, for 3 phases, in our DFT code (96 atoms): 427 s on one H200."]}